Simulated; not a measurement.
{"formula": "BaZnP", "space_group": "C2/m", "property": "band gap", "method": {"name": "HSE06, without phonons or spin–orbit coupling, but for the values that name the coupling", "program": "dft", "known_error": "In our tests on 27 semiconductors to which it gave under 1 eV, HSE06 missed the measured gap by 0.2 eV on average."}, "notes": ["HSE06's band edges were sought on its k-mesh, at points where the ground state's bands lie at or near their edges, and where its own levels pointed to a narrower gap. So a place that symmetry doesn't fix is usually taken from those bands, and is only rough.", "The change that spin–orbit coupling makes to the gap is from HSE06 made self-consistent with it.", "Coordinates of k are in the reciprocal axes of the conventional cell."], "caution": "The crystal's structure or ground state is in some doubt; see the notes after the results.", "values": {"band_gap_eV": 0.08, "gap_type": "indirect", "valence_top_at": "zone-boundary point k = (1, 0, 0)", "conduction_bottom_at": "zone-boundary point k = (0.5, 0.5, 0)", "least_direct_gap_eV": 0.52, "least_direct_gap_at": "near k = (0.79, 0, −0.09)", "band_gap_with_spin_orbit_eV": 0.07, "least_direct_gap_with_spin_orbit_eV": 0.52}, "structure": {"cell": {"a": 11.741, "b": 4.158, "c": 6.696, "beta": 91.39}, "sites": [["Ba", "4i", 0.1392, 0, 0.2686], ["Zn", "4i", 0.4192, 0, 0.1256], ["P", "4i", 0.1537, 0, 0.7562]], "relaxed_in": "r²SCAN+rVV10", "starting_structure": "a calculated one from the Alexandria database"}, "ground_state": {"method": "r²SCAN+rVV10", "program": "dft", "energy_above_hull_meV_per_atom": 96, "band_gap_eV": 0.0, "magnetic_order": "none"}, "notes_on_the_results": {"notes": ["The remaining notes are on the crystal's structure and ground state.", "The ground state's bands, in r²SCAN+rVV10, touch or overlap only slightly, and that functional can close a real gap."]}, "run_times": {"this_property": ["HSE06 single point with band energies, 8 runs (6 atoms): from 14 s (80 k-points, bands at 6 k-points) to 19 s (80 k-points, bands at 16 k-points) on 16 vCPUs (AMD EPYC), summing to 2.3 min.", "r²SCAN+SOC single point with band energies (6 atoms, 162 k-points, with a search for the band edges over many further k-points): 6 s on 16 vCPUs (AMD EPYC).", "HSE06+SOC single point with band energies, 3 runs (6 atoms, 80 k-points): from 99 s (bands at 3 k-points) to 1.8 min (bands at 16 k-points) on 16 vCPUs (AMD EPYC), summing to 5.2 min.", "r²SCAN single point, 2 runs (6 atoms): 6 s (60 k-points) and 21 s (540 k-points) on 4 vCPUs (AMD EPYC).", "r²SCAN single point with band energies, 2 runs (6 atoms, 288 k-points): 11 s (bands at 353 k-points) and 18 s (bands at 1,252 k-points) on 16 vCPUs (AMD EPYC).", "r²SCAN single point with band energies, 2 runs (6 atoms, 288 k-points): 11 s (bands at 15 k-points) and 14 s (bands at 28 k-points) on 4 vCPUs (AMD EPYC).", "Together these used 2.2 vCPU-hours."]}}